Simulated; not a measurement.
{"formula": "Co5In", "space_group": "Cmmm", "property": "optical response and colour of a metal", "method": {"name": "r²SCAN", "program": "dft", "known_error": "In our tests on 21 metals, its reflectance near 633 nm missed the measured one by 4 percentage points in the median, but by 19 to 28 in copper, TiN and AuAl₂, and in an earlier test by 38 in VN."}, "notes": ["The spectrum is that of independent particles, without local fields or spin–orbit coupling. The free electrons' damping isn't calculated, but taken as 0.1 eV. The transitions between bands are smeared by 0.1 eV, and their lifetimes, which would smooth peaks and dips, are left out.", "A reflectance is a flat surface's at normal incidence, and the colour is that of its mirror reflection in daylight. They and ε are means over polarisations. The film is free-standing and has that mean ε, and the sunlight is AM1.5G. The sphere is far smaller than the wavelength, and a value for a range is a mean over photon energy.", "These are the figures of the magnetic order that is given, and can change much with that order. The plasma energy and colour can be far off if the moments are false.", "The lowest plasmon is taken as the first energy at which ε₁ rises through zero with an ε₂ under 2, or under 5 if that zero is sharp. The strongest peak of energy loss can lie far higher. Over 8 eV ε₁ often grazes zero, so the plasmon can be many eV wide, and another zero could have counted. Its energy hasn't been tested against measurement.", "The remaining notes are on the crystal's structure and ground state.", "r²SCAN puts the magnetic metals Cr, Fe and Co too low in energy beside many of their compounds, so one that has been made can seem unstable, most of all where that element is among its competing phases.", "r²SCAN can give a metal moments that are too large, or that the real one lacks, and can choose the wrong order."], "caution": "The crystal's structure or ground state is in some doubt; see the notes after the results.", "values": {"unscreened_plasma_energy_of_free_electrons_eV": 6.56, "least_unscreened_plasma_energy_over_polarisations_eV": 5.94, "polarisation_of_plasmon_and_onset": "along c", "lowest_plasmon_eV": 14.33, "interband_onset_eV": null, "reflectance_percent": {"450 nm": 50, "550 nm": 61, "633 nm": 67, "650 nm": 67}, "permittivity_at_633_nm": {"ε1": -11, "ε2": 16}, "interband_ε2": {"0.5 eV": 57, "0.75 eV": 34, "1 eV": 26, "1.25 eV": 19, "1.5 eV": 20, "2 eV": 15, "3 eV": 12, "5 eV": 5.5}, "plasmonic_quality_−ε1/ε2_at_633_nm": 0.69, "colour_CIELAB": {"L*": 82, "a*": 2, "b*": 10, "C*": 11}, "sunlight_absorbed_by_an_opaque_piece_percent": 31, "daylight_through_a_10_nm_film_percent": 31, "width_of_hyperbolic_range_eV": 0.0, "absorption_of_a_small_sphere_in_water_um2_per_um3": {"400 to 700 nm": 20, "700 to 1350 nm": 4.4}, "mean_interband_ε2_from_800_to_2500_nm": 28}, "structure": {"cell": {"a": 4.058, "b": 9.183, "c": 4.048}, "sites": [["Co", "2a", 0, 0, 0], ["Co", "4i", 0, 0.3172, 0], ["Co", "4j", 0, 0.1799, 0.5], ["In", "2c", 0.5, 0, 0.5]], "relaxed_in": "r²SCAN", "starting_structure": "a calculated one from the Alexandria database"}, "ground_state": {"method": "r²SCAN", "program": "dft", "energy_above_hull_meV_per_atom": 138, "magnetic_order": "ferromagnetic"}, "notes_on_the_results": {"notes": ["The free electrons' plasma energy is 6.56 eV (6.8 along a, 5.9 along b and 6.9 along c). The plasmon is given for light polarised along c, where the crystal conducts best. That polarisation's ε₁ first rises through zero at 5.04 eV, but with an ε₂ of 5.3 that is too damped to count as a plasmon. The lowest zero that is sharp, or has little loss, is the plasmon at 14.33 eV.", "Up to 8 eV, the mean ε₂ of the transitions between bands has a local peak of 7.5 at 6.0 eV. For light polarised along c, the ε₂ of the transitions between bands is already over 1 at 0.3 eV, the lowest energy that is looked at, so no onset is given. A clear window, in which it stays under 1 just above the plasmon, is looked for only where the plasmon lies under 5 eV.", "At 633 nm, depending on the polarisation, it reflects 65% along a, 69% along b and 67% along c, a contrast of 4 points.", "Between 0.5 and 5 eV, a small sphere of it in water absorbs with its most prominent peak at 4.88 eV, where its cross-section for each volume is 75 μm² per μm³ and ε is −1.3 + 5.7i for the polarisation that absorbs most. The sphere's plasmon needs ε₁ near −3.5 and a small ε₂.", "From 5.03 eV to 5.37 eV, ε₁ is negative for one polarisation and positive for another, and that is the widest of several such stretches. But to count as hyperbolic it has to be larger in size than ε₂ in both, and no such range is 0.05 eV wide. Within that stretch it comes nearest at 5.22 eV, where ε is 0.53 + 5.5i along a, −0.61 + 5.2i along b and 0.60 + 5.3i along c.", "The remaining notes are on the crystal's structure and ground state.", "The crystal's relaxation moved far from the starting structure."]}, "run_times": {"this_property": ["r²SCAN single point with independent-particle optics (6 atoms, 1,152 k-points, 576-point k-mesh for the optics, 106 bands, k·p interpolation between the k-points, spin-polarised): 5.1 min on 4 vCPUs (Intel Xeon)."]}}